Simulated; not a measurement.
{"material": "amorphous Si₁O₀.₄₄N₁.₀₄ on 4H-SiC", "family": "amorphous insulators on GaN and silicon carbide", "design": {"channel": "4H-SiC", "host": "Si", "guest": "Si", "share": 0.4, "nitrogen": 0.7}, "what": "one cell of amorphous Si₁O₀.₄₄N₁.₀₄", "formula": "N54O23Si52", "method": "Quenched from the melt with the learned potential PET-MAD, which also gave the vibrations, and relaxed with its cell in r²SCAN (our DFT code). The gap with vibrations is from one snapshot, so its difference from the gap at rest is noisy. A gap is at Γ. It passes over one filled level for every 20 anions, and up to as many empty ones that are spread over fewer than ten atoms. The optical permittivity is from r²SCAN in VASP.", "check_against_measurements": {"summary": "Barriers for holes were compared with 18 photoemission values from three groups, mostly of simple oxides on GaN. A change of insulator within one group's values was 0.63 eV off, against 1.03 eV for predicting no change, but among the metal oxides alone it was hardly better than predicting no change. Barriers for electrons failed the same check (1.6 eV off, no better than no change), and oxynitrides, the interface's own dipole and the other properties are unchecked.", "properties": {"barrier for holes": {"bar": "missed, with an error in a change of 0.63 eV, where 0.5 was allowed and predicting no change gives 1.03", "least_change_taken_as_resolved": "0.65 eV"}}, "failed": {"barrier for electrons": "an error in a change of 1.63 eV, against a bar of 0.50 and 1.60 for predicting no change"}}, "known_limit": "Against 12 measured cases on GaN and SiC, ten of this method's conduction edges were within about 0.8 eV, as often high as low. MgO's was about 3 eV too low, and that of an oxide of Al and Ti 1.5 eV too high. So a change in the barrier for electrons between insulators was no better than predicting none.", "caveats": ["By our own rule, a cell is partly crystallised if its cations' strongest Bragg peak is over half a perfect crystal's. Glassy ones have 0.15 to 0.4 of it, and some lie between.", "The hybrid's gaps of these glasses can miss those of real films by about 2 eV either way. Silica's is 9.9 eV against a measured 8.9 (Afanas'ev and Stesmans, 2000), and MgO's barriers on GaN are 2.3 eV for holes and 0.1 for electrons, against a measured 1.2 and 2.8 (Supardan and colleagues, 2019)."], "quench_ps": 13.8, "partly_crystallised": false, "density_g_cm3": 2.526, "optical_permittivity_zz": 3.076, "gap_ev": {"r2scan": 3.828, "hse06": 4.765, "dielectric_dependent_pbe0": 6.2, "dielectric_dependent_pbe0_with_vibrations": 5.788}, "cations": {"Si": {"anions_around": 3.962, "median_bond_angstrom": 1.721}}, "largest_force_left_ev_angstrom": 0.038, "structure_from_learned_potential": {"lattice_angstrom": [[11.96, 0.0, 0.0], [0.0, 11.96, 0.0], [0.0, 0.0, 11.96]], "sites_fractional": [["N", 0.8253, 0.9862, 0.0219], ["N", 0.9606, 0.6008, 0.2457], ["Si", 0.9292, 0.985, 0.9209], ["N", 0.6548, 0.3853, 0.1336], ["O", 0.4601, 0.4879, 0.7636], ["Si", 0.1941, 0.8252, 0.2666], ["O", 0.0194, 0.2835, 0.9776], ["O", 0.5752, 0.9237, 0.7543], ["N", 0.438, 0.3916, 0.5249], ["Si", 0.1692, 0.9626, 0.443], ["N", 0.3191, 0.5309, 0.3765], ["Si", 0.6776, 0.4115, 0.994], ["O", 0.5656, 0.3438, 0.9103], ["Si", 0.5704, 0.7847, 0.7443], ["O", 0.1959, 0.0545, 0.7439], ["Si", 0.1219, 0.1411, 0.6674], ["N", 0.2541, 0.0434, 0.3615], ["Si", 0.9314, 0.3593, 0.0491], ["Si", 0.7848, 0.0303, 0.1527], ["N", 0.196, 0.6862, 0.2382], ["Si", 0.6374, 0.6771, 0.911], ["Si", 0.3861, 0.6713, 0.9245], ["Si", 0.211, 0.6677, 0.0914], ["Si", 0.8756, 0.7141, 0.2273], ["O", 0.2877, 0.8431, 0.7344], ["N", 0.8842, 0.8197, 0.3269], ["Si", 0.3791, 0.2689, 0.2343], ["N", 0.4096, 0.5337, 0.9757], ["N", 0.8984, 0.2863, 0.1775], ["Si", 0.0224, 0.3755, 0.7011], ["Si", 0.3216, 0.4035, 0.4464], ["N", 0.2927, 0.2936, 0.3515], ["N", 0.9027, 0.7609, 0.08], ["N", 0.6537, 0.8937, 0.3978], ["N", 0.7014, 0.1516, 0.1647], ["N", 0.918, 0.6366, 0.8664], ["O", 0.2354, 0.6421, 0.6174], ["N", 0.6361, 0.5324, 0.9312], ["Si", 0.6909, 0.0076, 0.4748], ["Si", 0.2198, 0.1725, 0.3075], ["Si", 0.5915, 0.245, 0.7972], ["Si", 0.9425, 0.0728, 0.4963], ["N", 0.5181, 0.2564, 0.2684], ["Si", 0.5919, 0.6666, 0.5285], ["O", 0.1832, 0.8345, 0.3991], ["Si", 0.5984, 0.143, 0.2753], ["Si", 0.8963, 0.3146, 0.4837], ["N", 0.7, 0.7242, 0.7922], ["N", 0.0302, 0.991, 0.418], ["N", 0.2104, 0.5255, 0.095], ["N", 0.501, 0.0315, 0.2716], ["O", 0.0416, 0.936, 0.9845], ["N", 0.4157, 0.6212, 0.1944], ["O", 0.103, 0.7271, 0.7636], ["Si", 0.9553, 0.1821, 0.269], ["Si", 0.6638, 0.7816, 0.1534], ["N", 0.2146, 0.4205, 0.5418], ["O", 0.9079, 0.7095, 0.6773], ["N", 0.3143, 0.1481, 0.1952], ["O", 0.5698, 0.3271, 0.6903], ["O", 0.4008, 0.013, 0.6518], ["N", 0.7211, 0.204, 0.8048], ["Si", 0.3563, 0.511, 0.109], ["N", 0.7334, 0.7013, 0.2463], ["Si", 0.4467, 0.5873, 0.33], ["Si", 0.5626, 0.4329, 0.4576], ["Si", 0.7581, 0.2791, 0.1329], ["N", 0.0734, 0.8806, 0.2063], ["Si", 0.1476, 0.5471, 0.574], ["Si", 0.0719, 0.5187, 0.1636], ["N", 0.6914, 0.7597, 0.0155], ["Si", 0.2777, 0.9656, 0.6778], ["N", 0.5256, 0.7404, 0.6254], ["N", 0.4085, 0.3889, 0.1569], ["N", 0.5952, 0.521, 0.5654], ["N", 0.8661, 0.8651, 0.8633], ["N", 0.5073, 0.7233, 0.8719], ["N", 0.5434, 0.4798, 0.3262], ["N", 0.5314, 0.8082, 0.1965], ["Si", 0.969, 0.6356, 0.9975], ["N", 0.7984, 0.3385, 0.9999], ["Si", 0.5289, 0.0364, 0.6933], ["Si", 0.355, 0.0184, 0.2564], ["Si", 0.7477, 0.7775, 0.3822], ["Si", 0.9688, 0.9327, 0.3], ["N", 0.9235, 0.1961, 0.4106], ["N", 0.724, 0.6937, 0.4867], ["N", 0.9102, 0.3314, 0.7789], ["O", 0.092, 0.1911, 0.2652], ["Si", 0.5849, 0.9184, 0.2729], ["Si", 0.9916, 0.5195, 0.3623], ["N", 0.0573, 0.5167, 0.6903], ["Si", 0.5058, 0.4405, 0.6442], ["N", 0.0097, 0.3401, 0.5642], ["N", 0.9043, 0.0486, 0.2348], ["Si", 0.6688, 0.2051, 0.5128], ["O", 0.2931, 0.6518, 0.8299], ["N", 0.9819, 0.4971, 0.0502], ["N", 0.0885, 0.5899, 0.4497], ["Si", 0.8013, 0.2673, 0.7178], ["Si", 0.0028, 0.6379, 0.7476], ["O", 0.5095, 0.1384, 0.7864], ["Si", 0.1898, 0.5759, 0.3384], ["N", 0.188, 0.1785, 0.5472], ["N", 0.7916, 0.2654, 0.5769], ["Si", 0.8385, 0.7443, 0.7899], ["O", 0.9591, 0.103, 0.8616], ["O", 0.4995, 0.6741, 0.4165], ["Si", 0.5054, 0.4768, 0.8905], ["O", 0.2019, 0.9455, 0.5698], ["Si", 0.8036, 0.8457, 0.994], ["O", 0.6348, 0.321, 0.454], ["Si", 0.5418, 0.3875, 0.2182], ["O", 0.8949, 0.4316, 0.4082], ["Si", 0.0366, 0.8354, 0.0756], ["N", 0.3265, 0.7386, 0.0386], ["N", 0.6805, 0.1256, 0.3923], ["Si", 0.2339, 0.7193, 0.7308], ["Si", 0.1418, 0.3036, 0.534], ["N", 0.6989, 0.9227, 0.1829], ["N", 0.0923, 0.7096, 0.0274], ["O", 0.9964, 0.0946, 0.6216], ["Si", 0.4021, 0.7646, 0.1635], ["O", 0.824, 0.0051, 0.5121], ["N", 0.1059, 0.4596, 0.2877], ["N", 0.3219, 0.8774, 0.22], ["N", 0.1014, 0.2586, 0.7565], ["N", 0.6178, 0.0824, 0.5846], ["Si", 0.9977, 0.234, 0.8536]]}, "structure_after_r2scan": {"lattice_angstrom": [[12.102, -0.165, -0.039], [-0.165, 11.685, 0.089], [-0.039, 0.089, 12.02]], "sites_fractional": [["N", 0.8265, 0.9884, 0.0248], ["N", 0.9595, 0.5985, 0.2429], ["Si", 0.9273, 0.9881, 0.9231], ["N", 0.6559, 0.3886, 0.1359], ["O", 0.4557, 0.4819, 0.7655], ["Si", 0.1927, 0.8231, 0.2655], ["O", 0.0163, 0.2832, 0.9767], ["O", 0.5725, 0.9257, 0.7602], ["N", 0.4364, 0.3856, 0.5286], ["Si", 0.168, 0.955, 0.4455], ["N", 0.3195, 0.5324, 0.3783], ["Si", 0.6765, 0.4109, 0.9957], ["O", 0.5631, 0.338, 0.9138], ["Si", 0.5717, 0.7856, 0.7411], ["O", 0.1989, 0.056, 0.7401], ["Si", 0.1203, 0.1407, 0.6663], ["N", 0.2541, 0.0378, 0.364], ["Si", 0.9308, 0.3586, 0.0478], ["Si", 0.7859, 0.0311, 0.1551], ["N", 0.1951, 0.6823, 0.2324], ["Si", 0.6361, 0.6785, 0.9092], ["Si", 0.3863, 0.6699, 0.9215], ["Si", 0.212, 0.6686, 0.085], ["Si", 0.872, 0.7087, 0.2237], ["O", 0.2941, 0.847, 0.7402], ["N", 0.8826, 0.8148, 0.323], ["Si", 0.382, 0.2682, 0.239], ["N", 0.4092, 0.5311, 0.9758], ["N", 0.9007, 0.2867, 0.1778], ["Si", 0.0228, 0.379, 0.6979], ["Si", 0.3221, 0.4026, 0.451], ["N", 0.2945, 0.2932, 0.3531], ["N", 0.9025, 0.759, 0.0775], ["N", 0.656, 0.8904, 0.395], ["N", 0.7028, 0.1524, 0.1696], ["N", 0.9198, 0.6385, 0.8638], ["O", 0.2362, 0.6502, 0.6166], ["N", 0.6329, 0.5314, 0.9308], ["Si", 0.6919, 0.0042, 0.4753], ["Si", 0.2205, 0.1697, 0.3099], ["Si", 0.5926, 0.2451, 0.8], ["Si", 0.9441, 0.0667, 0.4975], ["N", 0.5199, 0.2563, 0.2712], ["Si", 0.5944, 0.6721, 0.5264], ["O", 0.1808, 0.8262, 0.3976], ["Si", 0.6002, 0.1433, 0.2787], ["Si", 0.8969, 0.3129, 0.4844], ["N", 0.7001, 0.7248, 0.791], ["N", 0.0306, 0.9846, 0.4205], ["N", 0.2094, 0.5228, 0.0911], ["N", 0.5012, 0.0287, 0.2758], ["O", 0.0394, 0.9427, 0.9867], ["N", 0.4125, 0.62, 0.1938], ["O", 0.1056, 0.7342, 0.7623], ["Si", 0.9581, 0.1825, 0.2716], ["Si", 0.6605, 0.7794, 0.1523], ["N", 0.2152, 0.4233, 0.5439], ["O", 0.909, 0.7194, 0.6775], ["N", 0.3149, 0.1462, 0.1996], ["O", 0.573, 0.3292, 0.693], ["O", 0.4021, 0.0175, 0.6463], ["N", 0.721, 0.2081, 0.8084], ["Si", 0.3546, 0.5088, 0.1082], ["N", 0.7311, 0.6961, 0.2422], ["Si", 0.4462, 0.5899, 0.3299], ["Si", 0.5598, 0.4337, 0.4609], ["Si", 0.7598, 0.2831, 0.1376], ["N", 0.073, 0.8798, 0.2074], ["Si", 0.1489, 0.5525, 0.5714], ["Si", 0.0722, 0.5207, 0.1631], ["N", 0.689, 0.7599, 0.0152], ["Si", 0.2803, 0.9685, 0.676], ["N", 0.5314, 0.7508, 0.6188], ["N", 0.4115, 0.3882, 0.1584], ["N", 0.5883, 0.5252, 0.5676], ["N", 0.8631, 0.8678, 0.8651], ["N", 0.5077, 0.719, 0.8662], ["N", 0.5408, 0.4817, 0.3292], ["N", 0.5296, 0.8071, 0.1926], ["Si", 0.9701, 0.6373, 0.9949], ["N", 0.7969, 0.3413, 0.0031], ["Si", 0.5289, 0.0368, 0.6924], ["Si", 0.356, 0.0163, 0.261], ["Si", 0.7482, 0.7725, 0.3797], ["Si", 0.9699, 0.9295, 0.3003], ["N", 0.9268, 0.1938, 0.4125], ["N", 0.7265, 0.6888, 0.4857], ["N", 0.9118, 0.3348, 0.7771], ["O", 0.0941, 0.1888, 0.2674], ["Si", 0.5844, 0.9153, 0.2733], ["Si", 0.9927, 0.519, 0.3602], ["N", 0.0566, 0.5236, 0.6861], ["Si", 0.5035, 0.4394, 0.6465], ["N", 0.0098, 0.3424, 0.5628], ["N", 0.9052, 0.0471, 0.237], ["Si", 0.6705, 0.2055, 0.5143], ["O", 0.29, 0.6485, 0.8305], ["N", 0.9829, 0.4988, 0.0497], ["N", 0.0913, 0.5903, 0.4457], ["Si", 0.8011, 0.2693, 0.7191], ["Si", 0.003, 0.6448, 0.745], ["O", 0.5091, 0.137, 0.7867], ["Si", 0.1915, 0.5725, 0.337], ["N", 0.1823, 0.1783, 0.5444], ["N", 0.7933, 0.265, 0.5783], ["Si", 0.8381, 0.7459, 0.7892], ["O", 0.9566, 0.1047, 0.8561], ["O", 0.5012, 0.6805, 0.4132], ["Si", 0.5028, 0.474, 0.8917], ["O", 0.2037, 0.9362, 0.5712], ["Si", 0.8027, 0.8455, 0.9949], ["O", 0.6349, 0.3242, 0.4581], ["Si", 0.5437, 0.3911, 0.2201], ["O", 0.8936, 0.431, 0.4063], ["Si", 0.0358, 0.8379, 0.0767], ["N", 0.3294, 0.7401, 0.0341], ["N", 0.682, 0.1271, 0.3946], ["Si", 0.2349, 0.7223, 0.7323], ["Si", 0.1381, 0.3055, 0.5306], ["N", 0.6962, 0.9225, 0.1826], ["N", 0.0925, 0.7138, 0.027], ["O", 0.9965, 0.0873, 0.6232], ["Si", 0.4003, 0.7649, 0.161], ["O", 0.8237, 0.0, 0.5129], ["N", 0.1034, 0.4576, 0.2867], ["N", 0.3212, 0.8755, 0.2199], ["N", 0.1002, 0.261, 0.7541], ["N", 0.6195, 0.0801, 0.5852], ["Si", 0.9983, 0.2379, 0.8513]]}, "run_times": ["r²SCAN and HSE06 on the channel's crystal in our DFT code (8 atoms): 8 s on 16 vCPUs (Intel Xeon).", "melt, quench and vibrations of the glass with PET-MAD, 6 runs (129 atoms): 2,822 to 3,154 s each on 4 vCPUs (AMD EPYC).", "r²SCAN relaxation of the glass in our DFT code, 5 runs (129 atoms): 83 to 142 s each on 16 vCPUs (AMD EPYC, Intel Xeon).", "levels of the glass in our DFT code, once with HSE06 and twice with dielectric-dependent PBE0, 5 runs (129 atoms): 141 to 441 s each on 16 vCPUs (AMD EPYC, Intel Xeon).", "r²SCAN relaxation of the glass in our DFT code, with no result: 363 s on 16 vCPUs (Intel Xeon).", "melt and quench of the insulator on the channel with PET-MAD, 10 runs (301 atoms): 1,222 to 1,950 s each on 16 vCPUs (AMD EPYC).", "r²SCAN relaxation of the stack in our DFT code, 10 runs (397 atoms): 173 to 459 s each on 16 vCPUs (Intel Xeon)."]}